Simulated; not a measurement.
{"formula": "C14S4F8", "space_group": "P2_1/c", "property": "relaxed structure and formation energy", "method": {"name": "r²SCAN+rVV10", "program": "dft", "known_error": "On crystals of molecules or chains in our tests, it missed measured formation enthalpies by 0.07 eV per atom and volumes by 3% on average. Its competing phases and elements may have used any of our builds. Put on one zero, their energies agreed within 0.13 meV per atom in nine of ten, but about one magnetic run in fifty ended in another state."}, "notes": ["A learned potential took the relaxation's first steps, and DFT finished it. No distortion of lower symmetry was looked for, except any that an order of spins or orbitals brings, so the crystal may be unstable against one.", "The hull is built from a list of measured and predicted phases of these elements, in the same method. Most of those were relaxed by a learned potential and then loosely by DFT, which in a few left the potential's cell as it was.", "The cohesive energy is relative to free atoms, and not to free molecules.", "A label such as C1 counts that element's sites, in the structure's order.", "Our list of phases has no other structure of this formula, so none was compared.", "In a crystal of molecules, the gap in r²SCAN+rVV10 was typically 35 to 45% narrower than by G₀W₀ in our tests."], "structure": {"cell": {"a": 12.343, "b": 3.867, "c": 14.665, "beta": 98.49}, "sites": [["C", "4e", 0.0185, 0.0115, 0.4592], ["C", "4e", 0.1875, 0.507, 0.1296], ["C", "4e", 0.226, 0.0161, 0.5447], ["C", "4e", 0.2526, 0.6633, 0.2035], ["C", "4e", 0.3285, 0.6182, 0.0361], ["C", "4e", 0.3554, 0.7071, 0.6947], ["C", "4e", 0.3935, 0.7285, 0.6105], ["S", "4e", 0.0561, 0.1445, 0.6438], ["S", "4e", 0.1452, 0.198, 0.4473], ["F", "4e", 0.2172, 0.6969, 0.2845], ["F", "4e", 0.3662, 0.6058, 0.9557], ["F", "4e", 0.4157, 0.5546, 0.766], ["F", "4e", 0.4901, 0.5946, 0.6009]], "relaxed_in": "r²SCAN+rVV10", "before_relaxation": {"source": "a measured one from the Crystallography Open Database", "space_group": "P2_1/c", "cell": {"a": 12.361, "b": 3.954, "c": 15.05, "beta": 97.16}, "sites": [["C", "4e", 0.0208, 0.0086, 0.4611], ["C", "4e", 0.1802, 0.5091, 0.1276], ["C", "4e", 0.2228, 0.0066, 0.5458], ["C", "4e", 0.2426, 0.6548, 0.1997], ["C", "4e", 0.3243, 0.6251, 0.0402], ["C", "4e", 0.344, 0.7211, 0.6926], ["C", "4e", 0.3853, 0.7354, 0.6129], ["S", "4e", 0.0499, 0.144, 0.6391], ["S", "4e", 0.1475, 0.1838, 0.4506], ["F", "4e", 0.2038, 0.6766, 0.278], ["F", "4e", 0.3655, 0.6172, 0.9624], ["F", "4e", 0.4024, 0.5787, 0.7635], ["F", "4e", 0.4831, 0.6071, 0.6054]]}}, "values": {"formation_energy_eV_per_atom": -0.444, "energy_above_hull_meV_per_atom": 339, "cohesive_energy_eV_per_atom": 5.34, "band_gap_eV": 2.43, "gap_is_direct": false, "least_direct_gap_eV": 2.74, "density_g_per_cm3": 2.15, "volume_Å3_per_atom": 13.31, "magnetic_order": "none", "dimensions_of_bonding": 0, "is_polar": false, "nearest_neighbours_Å": {"C–F": 1.33, "C–C": 1.34, "C–S": 1.75}, "neighbours": {"C1": "1 C at 1.34 Å and 2 S at 1.75 and 1.76 Å", "C2 and C3": "2 C at 1.39 to 1.40 Å (119° apart) and 1 S at 1.76 Å", "C4, C5, C6 and C7": "1 F at 1.33 Å and 2 C at 1.39 Å", "S1 and S2": "2 C at 1.75 to 1.76 Å (99° apart)", "F1, F2, F3 and F4": "1 C at 1.33 Å"}, "lowest_mixture_of_other_formulas": [{"formula": "C", "share_of_atoms": 0.462}, {"formula": "CF4", "space_group": "C2/c", "share_of_atoms": 0.385, "formation_energy_eV_per_atom": -2.036, "structure_is_from": "the Materials Project"}, {"formula": "S", "share_of_atoms": 0.154}], "energy_above_that_mixture_meV_per_atom": 339}, "measured": ["Measured at an unlisted temperature: a = 12.361 Å, b = 3.954 Å, c = 15.050 Å and β = 97.16° (Sun et al., RSC Advances, 2016; COD 7226278). The relaxed volume is 5.1% smaller. In the measured cell, the relaxed fractional coordinates put every atom within 0.20 Å of its measured place.", "Measured: volume 14.04 Å³/atom (293 K, diffraction)."], "notes_on_the_results": {"notes": ["Its volume ends 5% smaller than in the measured structure from which it began. The calculation leaves out thermal and zero-point expansion.", "The strongest bonds, judged by their lengths, form separate C₁₄S₄F₈ groups, and the shortest contact between those is F–F at 2.77 Å.", "The formation energy is relative to graphite, orthorhombic S₈ and F₂ molecules.", "The relaxed crystal is itself among the listed phases, and the Materials Project or the COD lists a sample in its space group.", "No moments survive from a start with parallel spins.", "The band gap is indirect, from the zone-boundary point k = (0.5, 0.5, 0) to the zone-boundary point k = (0.5, 0, 0). The least direct gap lies at the zone-boundary point k = (0.5, 0, 0). Here k is in the reciprocal axes of the conventional cell."]}, "run_times": {"relaxation_and_ground_state": ["The learned potential PET-MAD, first guess at the structure, which DFT may not use (52 atoms): 29 s on 4 vCPUs (AMD EPYC).", "r²SCAN+rVV10 single point (52 atoms, 16 k-points, spin-polarised): 18 s on 16 vCPUs (Intel Xeon).", "r²SCAN+rVV10 relaxation, 2 runs (52 atoms): 27 s (60 k-points, 2 steps) and 56 s (16 k-points, 11 steps) on 16 vCPUs (Intel Xeon).", "r²SCAN+rVV10 single point with band energies, 2 runs (52 atoms, 18 k-points): 27 s (bands at 28 k-points) and 56 s (bands at 57 k-points) on 16 vCPUs (Intel Xeon).", "Together these used 51 vCPU-minutes."]}}